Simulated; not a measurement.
{"material": "amorphous Al₃₂P₂₃Si₂₃B₂₂ oxide", "nominal_atomic_percent": {"Al": 11.25, "B": 7.73, "O": 64.85, "P": 8.08, "Si": 8.08}, "how_its_cells_were_made": "The learned potential PET-MAD-S 1.6 cooled 6 melts of about 100 atoms (starting temperature 3400 to 4400 K) at 93 to 120 K/ps, with its pressure corrected to DFT's, to 45% of their starting temperature, and then to 300 K in a few ps. VASP, in r²SCAN+rVV10 without spin, then relaxed each glass's atoms and volume at 0 K. Springs kept the hot anions from pairing. So fast a quench leaves more disorder than a real glass has, and the composition may really crystallise or unmix.", "cell": "Number 5 of 6. One cell's values scatter about the glass's.", "atoms_in_the_cell": {"Al": 11, "B": 7, "O": 63, "P": 8, "Si": 8}, "structure": {"method": "A learned potential's quench, last relaxed in r²SCAN+rVV10 by our DFT code.", "cubic_cell_side_angstrom": 10.816, "positions_angstrom": {"Al": [[3.78, 0.36, 9.98], [2.85, 8.14, 3.48], [8.7, 8.65, 4.03], [0.17, 2.23, 4.46], [6.15, 3.54, 1.26], [8.08, 9.64, 7.18], [4.99, 1.67, 4.92], [6.52, 1.97, 9.66], [1.81, 4.47, 3.25], [10.65, 5.6, 7.94], [10.47, 8.51, 6.48]], "B": [[8.45, 4.11, 6.84], [10.27, 6.4, 2.79], [3.2, 1.35, 7.22], [7.08, 8.66, 9.49], [3.77, 4.61, 10.2], [2.65, 7.46, 6.43], [0.45, 1.58, 7.09]], "O": [[5.49, 10.06, 1.85], [8.81, 8.68, 5.8], [2.76, 7.47, 1.86], [7.05, 6.65, 6.38], [5.66, 4.67, 6.96], [7.61, 9.73, 8.93], [1.24, 9.62, 9.29], [2.54, 7.77, 5.14], [8.26, 2.83, 7.28], [1.53, 9.31, 3.2], [9.77, 1.51, 1.14], [0.55, 9.67, 5.5], [7.76, 4.45, 5.61], [6.11, 3.44, 10.36], [4.69, 2.47, 1.59], [3.23, 3.38, 10.57], [1.83, 1.97, 6.88], [2.91, 1.11, 0.54], [0.16, 1.03, 8.29], [10.01, 6.43, 1.34], [2.83, 6.13, 6.76], [7.04, 9.09, 3.57], [4.55, 8.69, 3.66], [2.62, 8.42, 7.46], [0.46, 5.6, 3.2], [3.45, 3.86, 6.61], [4.89, 6.92, 7.58], [7.78, 3.09, 1.76], [9.87, 9.53, 7.83], [6.51, 8.7, 10.73], [3.92, 1.11, 6.15], [10.45, 1.88, 6.09], [3.76, 9.48, 9.7], [5.62, 0.52, 10.41], [5.66, 5.59, 4.65], [6.26, 1.61, 7.99], [8.25, 1.59, 9.94], [10.45, 5.69, 9.76], [3.95, 4.85, 8.91], [0.86, 4.3, 7.39], [0.86, 0.75, 3.88], [7.01, 7.44, 8.76], [2.25, 3.09, 2.08], [10.17, 4.01, 0.8], [9.45, 7.16, 3.53], [9.91, 10.54, 10.32], [0.17, 7.07, 7.16], [1.43, 3.52, 4.79], [4.65, 3.15, 4.13], [3.39, 1.16, 8.52], [9.08, 5.02, 7.5], [9.88, 9.87, 3.49], [6.56, 2.12, 5.57], [3.3, 5.3, 3.5], [8.05, 0.46, 6.62], [5.46, 0.18, 4.09], [1.4, 5.46, 0.69], [2.29, 7.33, 9.96], [5.69, 4.84, 2.27], [7.86, 10.73, 0.93], [6.35, 8.94, 6.86], [3.89, 5.6, 0.32], [10.01, 2.99, 3.28]], "P": [[7.25, 1.72, 6.83], [10.69, 5.41, 0.4], [6.23, 7.54, 7.41], [3.26, 2.52, 1.07], [5.64, 9.68, 3.38], [8.93, 0.71, 0.14], [6.5, 5.28, 5.85], [0.51, 10.08, 4.01]], "Si": [[4.76, 4.63, 3.54], [9.35, 2.98, 1.83], [1.89, 3.64, 6.39], [2.54, 8.66, 9.06], [4.05, 5.24, 7.37], [10.73, 10.37, 8.9], [6.35, 10.19, 0.52], [2.65, 6.61, 0.55]]}}, "density": {"method": "The volume that VASP's r²SCAN+rVV10 gave after the learned potential's quench.", "known_error": "It was 4% from the measured density (root mean square) in 45 oxide glasses and dense films.", "g_per_cm3": 2.43}, "thermal_conductivity": {"method": "Calculated by the harmonic theory of Allen and Feldman, in r²SCAN+rVV10 without spin, by our plane-wave PAW DFT code. That relaxed the cell's atoms again at its volume, to 0.003 eV/Å, and found its force constants by perturbation theory, at 500 eV and Γ. They were interpolated to 4×4×4 wavevectors, with the long-ranged forces of the Born charges. A mode's diffusivity sums its couplings to the others by the heat flux, and we gave that sum's delta function a Gaussian's standard deviation of 1.6 meV, which is four spacings of the lower half of the modes. The modes have Bose–Einstein statistics, and the structure is frozen at every temperature. Anharmonicity, the long free paths of sound waves, any electrons' heat and a film's interfaces are left out.", "known_error": "It usually reads low, and it failed its check on films. For about 55 bulk oxide glasses at room temperature, it gave a median 0.8 of the measured value, and 0.65 to 1.1 for eight in ten. About a quarter of those were measured as diffusivities, which we multiplied by our own heat capacities. For 19 oxide and nitride films the median was 0.8 too, but that range was 0.5 to 1.6, and it predicted the changes between one laboratory's films no better than assuming none. In–Zn and In–Ga–Zn oxides read 0.45 to 0.75, and no oxide of Hf or Zr could be checked. Other temperatures are nearly unchecked, and the cold values can be much lower still, as Si₃N₄'s was at 100 K.", "at_300_k_w_per_m_k": 0.902, "along_x_y_and_z_at_300_k_w_per_m_k": [0.838, 0.841, 1.03], "by_temperature_w_per_m_k": {"100 K": 0.458, "150 K": 0.631, "200 K": 0.752, "250 K": 0.838, "300 K": 0.902, "400 K": 0.99, "500 K": 1.04, "600 K": 1.08}}, "dielectric_response": {"method": "Perturbation theory in r²SCAN+rVV10 by our DFT code, on a shifted 2×2×2 mesh, with the ions' part from the harmonic modes at Γ. One soft mode can dominate that part in a cell.", "known_error": "These weren't themselves checked against measurements. In 356 oxide cells both constants were a median 2% above those of a method in VASP, whose static constant erred by about 25% against measured oxides. That one was 1.6 to 1.8 times too high for five of nine films with much La or Zr, and only 0.4 to 0.6 of the four highest measured constants, those of Nb₂O₅, SrTa₂O₆, LaLuO₃ and a bismuth borate.", "electronic_dielectric_constant": 2.32, "static_dielectric_constant": 4.72, "mean_born_charges_e": {"Al": 2.81, "B": 2.25, "O": -1.61, "P": 3.53, "Si": 3.32}}, "run_times": ["r²SCAN+rVV10 relaxation, perturbation theory with a field and Allen–Feldman sums in our DFT code (97 atoms): 436 s on 16 vCPUs (AMD EPYC)."]}